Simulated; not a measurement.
{"fragment": "CH3C(O)O", "formula": "C2H3O2", "face": "Ni(111)", "about": "Part of a network of reactions for the thermal atomic layer deposition of Ni on itself. The slab was cut from the crystal at rev-vdW-DF2's lattice (a = 3.497 Å), and is 6.1 Å thick, with its lowest 50% of atoms held. It's a magnet in rev-vdW-DF2, with up to 0.7 μB on an atom, and the learned potentials that proposed its structures take no spin. In rev-vdW-DF2's tests of this slab with Cl, CO and an adatom, a finer k-mesh than the energies' moved an energy of adsorption by up to 0.01 eV (0.8%), a wider cell (where the site was the same) by 0.007 eV (0.4%), and more held layers by 0.01 eV (0.6%), where the percentages are of those energies' mean size. r²SCAN+rVV10 makes the clean slab a stronger magnet than rev-vdW-DF2 does (0.81 μB an atom against 0.65), and can stand apart on it: counted from CH₄ and H₂, it puts a C atom 0.48 eV higher, against at most 0.13 on the pure metals without spin.", "method": "Plane-wave PAW DFT. rev-vdW-DF2 made the structures and vibrations, from starts that learned potentials proposed, and r²SCAN+rVV10, optB88-vdW and RPBE are single points on those structures. optB88-vdW is close kin to rev-vdW-DF2, so their agreement shows little, and RPBE has no dispersion, so it binds large fragments too weakly. A star marks what is adsorbed. Each fragment is alone in its cell on a clean face, where a film that grows is crowded and rough. Energies are electronic, with no zero-point energy unless they say so. The slab is Ni64, with its lowest 32 atoms held, in a cell of 0.85 nm² by 22.5 Å, with a dipole correction. Its k-mesh is 2×2 shifted for structures and 3×3 shifted for energies, which are extrapolated from a Gaussian smearing of 0.2 eV. Each energy had a search for lower electronic states. rev-vdW-DF2's also tested for a magnet, and the other methods have spin only where it found one. Free molecules and solids were relaxed in rev-vdW-DF2 too, in cells and meshes of their own, and each method has one cutoff for them and the slab. Atoms count as bonded within 1.22 times the sum of their covalent radii plus 0.1 Å, and hollows of different stacking aren't told apart. Wavenumbers are with the slab held still, so by the reduced mass the stretch of a bond to one of its atoms is too low, by up to about half where that atom is much the lighter.", "search": "The learned potential PET-MAD relaxed 112 starts, which were made by docking it at random sites. It then tried 64 changes to the lowest. Another learned potential relaxed 144 more starts. DFT relaxed 2 of the proposed structures.", "known_errors": ["Against 9 binding energies of H, O and small molecules on Ru, Rh and Ir, derived from measurements, the mean absolute error was 0.33 eV (29% of the mean size) in rev-vdW-DF2, 0.49 (43%) in r²SCAN+rVV10, 0.33 (29%) in optB88-vdW and 0.29 (25%) in RPBE. In rev-vdW-DF2, all of them were too strong. RPBE's error is mostly that of NH₃ and two alkanes, which it binds too weakly or not at all. In rev-vdW-DF2, 7 differences between them of over 0.2 eV (0.61 on average) were 25% off, and 100% had the right sign. So rev-vdW-DF2 missed our pass mark (0.2 eV and 25%, with differences under 50% off and 85% right in sign). Trends between faces are barely tested. No measured case had a halogen, a precursor or a large ligand, or was on Mo or a compound.", "A random 75 early fragments were searched again, about three times as hard and from another seed. In rev-vdW-DF2 that found a state over 0.1 eV lower (3% of a mean formation energy) in 6 of them, by at most 0.8 eV. The larger ones among them had had about 50 to 65 starts on PET-MAD, where later ones have 112."], "first_starts_that_became_something_else_on_PET-MAD": {"CH3* + CO2*": 2}, "formation_energy_eV": {"reaction": "2 CH4(g) + 2 H2O(g) → CH3C(O)O* + 4.5 H2(g)", "rev-vdW-DF2": 1.43, "r²SCAN+rVV10": 1.36, "optB88-vdW": 1.24, "RPBE": 2.45, "range": "1.21 eV, 75% of their mean size (0.19 eV without RPBE)", "signs": "agree"}, "in_rev-vdW-DF2": {"bonded": "O to 1 Ni (×2)", "bonds_to_the_slab_Å": {"O6–Ni(s)": [1.93], "O7–Ni(s)": [1.93]}, "own_bonds_Å": {"C1–H2": 1.09, "C1–H3": 1.1, "C1–H4": 1.1, "C1–C5": 1.5, "C5–O6": 1.27, "C5–O7": 1.27}, "bader_charge_e": -0.58, "bader_charges_e": {"C1": 0.03, "H2": 0.04, "H3": 0.04, "H4": 0.04, "C5": 1.53, "O6": -1.12, "O7": -1.12}, "work_function_eV": {"clean": 5.33, "with_it": 4.7}, "d_band_centre_of_the_bonded_atoms_when_clean_eV": -1.46, "moment_of_the_cell_μB": {"clean": 41.45, "with_it": 41.7}, "largest_move_of_a_slab_atom_Å": 0.12, "wavenumbers_cm-1": "26 47 97 101 130 214 276 525 585 661 926 1005 1020 1336 1373 1402 1431 1467 2964 3033 3072", "poses_and_their_eV_above_it_on_the_structures_mesh": [["O to 1 Ni (×2)", 0.0], ["O to 2 Ni; O to 1 Ni", 0.12]], "structure_Å": "C1 0.00 0.00 4.14; H2 -0.09 -1.02 4.53; H3 -0.88 0.58 4.45; H4 0.89 0.50 4.53; C5 0.04 -0.02 2.63; O6 -0.52 -1.00 2.04; O7 0.61 0.95 2.04; Ni(s) -0.59 -1.11 0.12; Ni(s) 0.67 1.07 0.12"}, "run_times": ["a search for a fragment's poses with the learned potential PET-MAD (71 atoms): 480 s on 16 vCPUs (Intel Xeon).", "relaxations with a learned potential, and not DFT (71 atoms): 20 s on one shared H100.", "rev-vdW-DF2 relaxation of a slab, 3 runs (64 to 71 atoms): 78 to 297 s each on 16 vCPUs (AMD EPYC, Intel Xeon).", "rev-vdW-DF2 single point on a slab, with a search for lower electronic states, 3 runs (64 to 71 atoms): 145 to 168 s each on 16 vCPUs (AMD EPYC, Intel Xeon).", "r²SCAN+rVV10 single point on a slab, with a search for lower electronic states, 2 runs (64 to 71 atoms): 550 to 1,351 s each on 16 vCPUs (Intel Xeon).", "optB88-vdW single point on a slab, with a search for lower electronic states, 2 runs (64 to 71 atoms): 158 to 741 s each on 16 vCPUs (AMD EPYC, Intel Xeon).", "RPBE single point on a slab, with a search for lower electronic states, 2 runs (64 to 71 atoms): 315 to 316 s each on 16 vCPUs (Intel Xeon).", "rev-vdW-DF2 force constants of an adsorbate by finite differences in the DFT code, 2 runs (71 atoms): 364 to 1,361 s each on 16 vCPUs (AMD EPYC, Intel Xeon)."]}